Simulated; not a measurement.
{"formula": "CsAgPdBr6", "space_group": "P312", "property": "band gap", "method": {"name": "HSE06, without phonons or spin–orbit coupling, but for the values that name the coupling", "program": "dft", "known_error": "In our tests on nine compounds of Pd, Pt or Ir without moments, none an oxide, fluoride or chloride, HSE06 missed the measured gap by 0.3 eV on average, either way."}, "notes": ["HSE06's band edges were sought on its k-mesh, at points where the ground state's bands lie at or near their edges, and where its own levels pointed to a narrower gap. So a place that symmetry doesn't fix is usually taken from those bands, and is only rough.", "Coordinates of k are in the reciprocal axes of the conventional cell."], "values": {"band_gap_eV": 1.35, "gap_type": "indirect", "valence_top_at": "near k = (0.34, 0.33, 0.19)", "conduction_bottom_at": "near k = (0.66, −0.32, 0.1)", "least_direct_gap_eV": 1.39, "least_direct_gap_at": "near k = (0.34, 0.32, 0.04)", "band_gap_with_spin_orbit_eV": 1.34}, "structure": {"cell": {"a": 6.952, "c": 7.844}, "sites": [["Cs", "1a", 0, 0, 0], ["Ag", "1d", "1/3", "2/3", 0.5], ["Pd", "1f", "2/3", "1/3", 0.5], ["Br", "6l", 0.3835, 0.0356, 0.6848]], "relaxed_in": "r²SCAN+rVV10", "starting_structure": "a calculated one from the Alexandria database"}, "ground_state": {"method": "r²SCAN+rVV10", "program": "dft", "energy_above_hull_meV_per_atom": 107, "band_gap_eV": 0.54, "magnetic_order": "none"}, "notes_on_the_results": {"notes": ["At their nearest, the two edges' k-points lie 0.24 Å⁻¹ apart.", "The gap with spin–orbit coupling is HSE06's, less the 0.01 eV that the coupling takes from the gap in r²SCAN on this structure."]}, "run_times": {"this_property": ["HSE06 single point with band energies (9 atoms, 4×4×4 k-mesh, bands at 4 k-points): 65 s on 16 vCPUs (Intel Xeon).", "r²SCAN single point, 2 runs (9 atoms): 13 s (48 k-points) and 27 s (150 k-points) on 4 vCPUs (Intel Xeon).", "r²SCAN single point with band energies, 3 runs (9 atoms, 81 k-points): from 37 s (bands at 39 k-points) to 51 s (bands at 63 k-points) on 4 vCPUs (Intel Xeon), summing to 2.2 min.", "r²SCAN+SOC single point with band energies (9 atoms, 4×4×4 k-mesh, with a search for the band edges over many further k-points): 59 s on 16 vCPUs (Intel Xeon).", "Together these used 44 vCPU-minutes.", "Of these, the runs added for a study of the band edges with spin–orbit coupling (methods run: r²SCAN, r²SCAN+SOC) used 27 vCPU-minutes.", "A calculation may also rest on runs that weren't added for it."]}}